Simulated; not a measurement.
{"formula": "C16H22Cl6F2N2Sn", "space_group": "P-1", "property": "orbital make-up of the electronic states", "method": {"name": "r²SCAN+rVV10, with Löwdin's projections of the states", "program": "our DFT code", "known_error": "In our tests on 61 crystals, our DFT code and VASP agreed within 0.05 eV on a centre and 1 point on a share nine times in ten, but another choice of orbitals often changes a share by 10 to 60% of itself, and typically moves a centre by 0.1 eV, or by 0.3 for an early metal's d and 0.7 for a metal's p."}, "notes": ["Our DFT code projects the states on free atoms' orbitals, made orthogonal by Löwdin's method, and our own script averages over energy, so counts and shares are approximate.", "A shell's centre is the mean energy of the middle 80% of its filled states, over all its element's atoms, and its marks are the means around their 10% and 90% points. Its count includes its share of the bonds, so a formally empty shell has one too.", "Energies are from the valence-band top, and states are counted down to −12 eV, or −17 for Sn 5s. A shell may have gaps between its marks, so its centre is a mean and needn't be a level. Weight in a distant band can pull a mark far out, and the centre too.", "The shares of the highest filled and the lowest empty state are means over any states that are degenerate with them. Those within 0.3 eV can differ, since a flatter band nearby can outweigh that state.", "The rest of the states lies in shells that aren't named, such as most elements' outer s, or in no orbital, as between the atoms.", "These states are calculated without spin–orbit coupling, which would split Sn 5p.", "The remaining notes are on the crystal's structure and ground state.", "In a crystal of molecules, the gap in r²SCAN+rVV10 was typically 35 to 45% narrower than by G₀W₀ in our tests."], "caution": "Some of these results are doubtful; see the notes after them.", "values": {"filled_shells": {"N 2p": {"electrons_per_atom": 3.5, "centre_eV": -7.34, "lower_mark_eV": -10.3, "upper_mark_eV": -3.8}, "H 1s": {"electrons_per_atom": 0.6, "centre_eV": -5.49, "lower_mark_eV": -10.0, "upper_mark_eV": -3.0}, "Sn 5s": {"electrons_per_atom": 1.1, "centre_eV": -8.2, "lower_mark_eV": -14.9, "upper_mark_eV": -6.4}, "Sn 5p": {"electrons_per_atom": 1.1, "centre_eV": -3.45, "lower_mark_eV": -3.9, "upper_mark_eV": -3.2}, "C 2p": {"electrons_per_atom": 2.9, "centre_eV": -4.52, "lower_mark_eV": -8.7, "upper_mark_eV": -0.6}, "Cl 3p": {"electrons_per_atom": 5.5, "centre_eV": -1.65, "lower_mark_eV": -3.7, "upper_mark_eV": -0.8}, "F 2p": {"electrons_per_atom": 5.3, "centre_eV": -5.29, "lower_mark_eV": -8.7, "upper_mark_eV": -2.5}}, "shares_within_0.3_eV_of_the_valence_band_top_percent": {"C 2p": 86, "F 2p": 8, "Cl 3p": 4, "H 1s": 1, "N 2p": 1, "the rest": 1}, "shares_within_0.3_eV_of_the_conduction_band_bottom_percent": {"Cl 3p": 48, "Sn 5s": 42, "C 2p": 2, "H 1s": 1, "the rest": 7}, "shares_of_the_highest_filled_state_percent": {"C 2p": 85, "F 2p": 9, "Cl 3p": 4, "H 1s": 1, "N 2p": 1, "the rest": 1}, "shares_of_the_lowest_empty_state_percent": {"Cl 3p": 47, "Sn 5s": 43, "C 2p": 1, "H 1s": 1, "the rest": 8}}, "structure": {"cell": {"a": 7.163, "b": 7.92, "c": 10.638, "alpha": 89.31, "beta": 95.04, "gamma": 113.44}, "sites": [["N", "2i", 0.3795, 0.802, 0.1914], ["H", "2i", 0.0446, 0.5883, 0.7043], ["H", "2i", 0.1545, 0.9247, 0.3786], ["H", "2i", 0.2804, 0.5254, 0.2454], ["H", "2i", 0.2362, 0.558, 0.081], ["H", "2i", 0.2407, 0.8137, 0.1857], ["H", "2i", 0.3491, 0.5225, 0.6754], ["H", "2i", 0.3659, 0.1462, 0.6781], ["H", "2i", 0.4881, 0.6009, 0.1484], ["H", "2i", 0.4643, -0.027, 0.6866], ["H", "2i", 0.4416, 0.3408, 0.5028], ["H", "2i", 0.4594, 0.8844, 0.1224], ["Sn", "1a", 0, 0, 0], ["C", "2i", 0.086, 0.7569, 0.5413], ["C", "2i", 0.1353, 0.6439, 0.626], ["C", "2i", 0.1984, 0.8348, 0.441], ["C", "2i", 0.3065, 0.6087, 0.609], ["C", "2i", 0.3433, 0.6072, 0.1647], ["C", "2i", 0.3685, 0.7958, 0.424], ["C", "2i", 0.4226, 0.684, 0.5086], ["C", "2i", 0.4947, 0.879, 0.3167], ["Cl", "2i", 0.105, 0.2617, 0.855], ["Cl", "2i", 0.2162, 0.8694, 0.9073], ["Cl", "2i", 0.2858, 0.1715, 0.1523], ["F", "2i", 0.0787, 0.2059, 0.4423]], "relaxed_in": "r²SCAN+rVV10", "starting_structure": "a measured one from the Crystallography Open Database"}, "ground_state": {"method": "r²SCAN+rVV10", "program": "our DFT code", "energy_above_hull_meV_per_atom": 136, "magnetic_order": "none"}, "notes_on_the_results": {"notes": ["What a shell has below the lowest energy that is counted, as in the 2s bands of N, O and F, is left out, so its count can be short. That limit may run through a band here, so the marks and centres of N 2p and H 1s may depend on it.", "The remaining notes are on the crystal's structure and ground state.", "Its volume ends 6% smaller than in the measured structure from which it began. The calculation leaves out thermal and zero-point expansion."]}, "run_times": {"this_property": ["Our DFT code, r²SCAN+rVV10 single point with density of states (49 atoms, 48 k-points, 432-point k-mesh for the density of states): 2.6 min on 16 vCPUs (AMD EPYC)."]}}